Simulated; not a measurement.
{"formula": "PaS2I", "space_group": "Pmmn", "property": "orbital make-up of the electronic states", "method": {"name": "r²SCAN+rVV10, with Löwdin's projections of the states", "program": "our DFT code", "known_error": "In our tests on 61 crystals, our DFT code and VASP agreed within 0.05 eV on a centre and 1 point on a share nine times in ten, but another choice of orbitals often changes a share by 10 to 60% of itself, and typically moves a centre by 0.1 eV, or by 0.3 for an early metal's d and 0.7 for a metal's p."}, "notes": ["Our DFT code projects the states on free atoms' orbitals, made orthogonal by Löwdin's method, and our own script averages over energy, so counts and shares are approximate.", "A shell's centre is the mean energy of the middle 80% of its filled states, over all its element's atoms, and its marks are the means around their 10% and 90% points. Its count includes its share of the bonds, so a formally empty shell has one too.", "Energies are from the valence-band top, and states are counted down to −12 eV, or −17 for Pa 6d, S 3p and I 5p. A shell may have gaps between its marks, so its centre is a mean and needn't be a level. Weight in a distant band can pull a mark far out, and the centre too.", "In reality the 5f states of Pa are much changed by spin–orbit coupling and by correlation, which are left out, so their figures are only a rough guide.", "The shares of the highest filled and the lowest empty state are means over any states that are degenerate with them. Those within 0.3 eV can differ, since a flatter band nearby can outweigh that state.", "The rest of the states lies in shells that aren't named, such as most elements' outer s, or in no orbital, as between the atoms. Most metals' empty p shells aren't projected on, so their neighbours' counts and shares take in part of that weight.", "The d shell of Pa is wide enough to take in part of the neighbours' states, so its weight in the filled states can be too high.", "These states are calculated without spin–orbit coupling, which would split I 5p, and could mix or swap the make-up of the band edges.", "The remaining notes are on the crystal's structure and ground state.", "Few compounds of Pa have been made, so a missing competing phase is likelier than usual.", "The ground state's two gaps alone don't show whether spin–orbit coupling has inverted the bands.", "With spin–orbit coupling a gap in r²SCAN+rVV10 is usually too narrow, unless the bands are inverted, so it needn't be nearer the real one than the gap without."], "caution": "The crystal's structure or ground state is in some doubt; see the notes after the results.", "structure": {"origin_choice": 2, "cell": {"a": 4.202, "b": 6.655, "c": 8.534}, "sites": [["Pa", "2a", 0.25, 0.25, 0.1068], ["S", "4e", 0.25, 0.4993, 0.852], ["I", "2a", 0.25, 0.25, 0.4481]], "relaxed_in": "r²SCAN+rVV10", "starting_structure": "a calculated one from the Alexandria database"}, "values": {"filled_shells": {"Pa 6d": {"electrons_per_atom": 2.7, "centre_eV": null, "lower_mark_eV": null, "upper_mark_eV": -1.7}, "Pa 5f": {"electrons_per_atom": 1.7, "centre_eV": -1.77, "lower_mark_eV": -3.4, "upper_mark_eV": -0.6}, "S 3p": {"electrons_per_atom": 4.3, "centre_eV": -2.81, "lower_mark_eV": -4.3, "upper_mark_eV": -1.2}, "I 5p": {"electrons_per_atom": 5.0, "centre_eV": -1.41, "lower_mark_eV": -3.0, "upper_mark_eV": -0.4}}, "shares_within_0.3_eV_of_the_valence_band_top_percent": {"I 5p": 75, "Pa 5f": 9, "S 3p": 9, "Pa 6d": 5, "the rest": 1}, "shares_within_0.3_eV_of_the_conduction_band_bottom_percent": {"Pa 5f": 93, "Pa 6d": 3, "S 3p": 1, "I 5p": 1, "the rest": 1}, "shares_of_the_highest_filled_state_percent": {"I 5p": 79, "Pa 5f": 11, "S 3p": 9, "Pa 6d": 1, "the rest": 1}, "shares_of_the_lowest_empty_state_percent": {"Pa 5f": 94, "Pa 6d": 4, "the rest": 2}}, "ground_state": {"method": "r²SCAN+rVV10", "program": "our DFT code", "energy_above_hull_meV_per_atom": 0, "magnetic_order": "none"}, "notes_on_the_results": {"notes": ["Part of Pa 6d lies far down, among the s bands, which pull its lower mark down to −12.4 eV, and can pull its centre too, which comes out at −4.82 eV, so neither is given as a value.", "The remaining notes are on the crystal's structure and ground state.", "The crystal's relaxation moved far from the starting structure.", "At its size, the gap in r²SCAN+rVV10 is typically 20 to 40% too narrow, by our tests, and can be under half the real one."]}, "run_times": {"this_property": ["Our DFT code, r²SCAN+rVV10 single point with density of states (8 atoms, 140 k-points, 819-point k-mesh for the density of states): 24 s on 16 vCPUs (Intel Xeon)."]}}